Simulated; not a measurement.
{"formula": "Pa6CCl15", "space_group": "I4mm", "property": "refractive index and optical absorption", "method": {"name": "r²SCAN+rVV10 by independent particles, moved to HSE06's gap, without excitons, local fields, phonons or spin–orbit coupling", "program": "dft", "known_error": "We have no test on magnets, and in our tests on 54 other crystals with direct gaps over 1.2 eV, it missed the refractive index measured below the gap by 3% on average."}, "notes": ["Spin–orbit coupling, which is left out, splits a partly filled f shell, and may change the gap and this spectrum markedly.", "The onsets share the error of HSE06's gap. We have no test on such magnets, and in our tests on four magnetic dioxides of actinides HSE06 missed the measured gap by 0.3 eV on average.", "Coordinates of k are in the reciprocal axes of the conventional cell.", "The remaining notes are on the crystal's structure and ground state.", "Few compounds of Pa have been made, so a missing competing phase is likelier than usual.", "A partly filled 5f shell has several states in r²SCAN, and a calculation can end in one that is up to 0.1 eV per atom above the lowest, with another gap and another ranking of the magnetic orders. An order of the 5f electrons can distort a crystal far more here than it really does: in our tests it strained a cubic one by 3.5%.", "r²SCAN puts the filled 5f levels of protactinium too high and the empty ones too low, so the real gap may be much wider than r²SCAN's, as it was by 1.5 to 2 eV in our tests of three dioxides.", "With spin–orbit coupling a gap in r²SCAN+rVV10 is usually too narrow, so it needn't be nearer the real one than the gap without.", "r²SCAN+rVV10 can choose the wrong magnetic order, or give one to a crystal that really has none."], "caution": "Some of these results are doubtful; see the notes after them.", "structure": {"cell": {"a": 10.555, "c": 10.601}, "sites": [["Pa", "2a", 0, 0, 0], ["Pa", "2a", 0, 0, 0.4736], ["Pa", "8d", 0.2352, 0, 0.224], ["C", "2a", 0, 0, 0.2382], ["Cl", "2a", 0, 0, 0.7325], ["Cl", "4b", 0, 0.5, 0.2237], ["Cl", "8c", 0.2438, 0.2438, 0.7266], ["Cl", "8d", 0.2547, 0, 0.4808], ["Cl", "8d", 0.2559, 0, 0.9703]], "relaxed_in": "r²SCAN+rVV10", "starting_structure": "a calculated one from the Alexandria database"}, "values": {"refractive_index_at_long_wavelengths": 2.68, "electronic_permittivity": 7.18, "refractive_index_at_589_nm": 1.94, "refractive_index_at_589_nm_by_polarisation": {"across c": 2.01, "along c": 1.8}, "birefringence_at_long_wavelengths": 0.064, "birefringence_at_589_nm": 0.217, "abbe_number": null, "onset_of_direct_absorption_at_1_per_μm_eV": 1.15, "onset_above_band_gap_eV": 0.24, "onset_of_direct_absorption_at_10_per_μm_eV": 1.16, "direct_absorption_at_589_nm_per_μm": 22, "efficiency_of_an_ideal_solar_cell_0.5_μm_thick_by_direct_absorption_percent": 23.7}, "ground_state": {"method": "r²SCAN+rVV10", "program": "dft", "energy_above_hull_meV_per_atom": 77, "magnetic_order": "ferrimagnetic"}, "notes_on_the_results": {"notes": ["Every transition is moved up by 0.58 eV, which makes the least direct gap 1.15 eV, as in HSE06. The band gap in HSE06 is 0.91 eV, and without phonons nothing is absorbed between the two.", "The transition across r²SCAN+rVV10's least direct gap, at the zone-boundary point k = (0, 0, 1), is forbidden or nearly so: its Kane energy 2|p|²/m is under 0.01 eV. The first transition at that point whose mean Kane energy is 1 eV or more lies 2.86 eV higher. But absorption is strong just above that gap, so the transition across the least direct gap doesn't describe the edge.", "The polarisations' onsets lie close together: their spread, from where one reaches 1 per μm to where all do, is 0.02 eV.", "Up to 8 eV, the mean ε₂, smoothed by 0.1 eV, has peaks of 5.4 at 1.2 eV, 7.4 at 1.6 eV, 5.4 at 4.5 eV and 3.4 at 6.7 eV.", "Light of 589 nm lies above the direct gap, so the index there is the real part of a complex one, which we haven't tested and which can change fast with the wavelength. The mean index doesn't rise from 656 nm to 486, where it is 2.26 and 1.62, so it has no Abbe number.", "Sunlight (AM1.5G) offers 52.1 mA/cm² above the band gap of 0.91 eV, of which a film 500 nm thick on a mirror, with no reflection at its front, absorbs 41.9 by direct transitions. With only the radiative loss of a perfect absorber with that gap, a film's efficiency would be 23.7%. That is as uncertain as the absorption near the edge.", "The shift exceeds the gap that it corrects, so the strength of the absorption near the edge is uncertain. Where that absorption is strong, the index is uncertain too, even at long wavelengths. In a magnet one shift for all transitions is crude, and those within an ion's own shell, which colour many such crystals, are missing. With Pa, spin–orbit coupling could lower the edge by anything from almost nothing to about 1.2 eV, and no value from this spectrum is corrected for that. If p, d or f levels of Pa form a band edge, spin–orbit coupling mixes them, which can brighten a weak or forbidden transition, though not one that parity forbids. r²SCAN+rVV10 misplaces the f levels of Pa, so the transitions from or to them are unreliable.", "The remaining notes are on the crystal's structure and ground state.", "The crystal's relaxation began in space group Im-3m with 22 atoms in the primitive cell, and didn't keep that symmetry.", "The ground state's moments on protactinium are the spins alone, without the orbital moments that spin–orbit coupling brings. The real moments on protactinium, and their order, may be quite different, or they may vanish."]}, "run_times": {"this_property": ["HSE06 single point with band energies (22 atoms, 16 k-points, bands at 2 k-points, spin-polarised): 11 min on 16 vCPUs (Intel Xeon).", "HSE06 single point with band energies (22 atoms, 16 k-points, bands at 2 k-points, spin-polarised): 9.6 min on 32 vCPUs (Intel Xeon).", "PBEsol+U single point, 2 runs (22 atoms, 4 k-points, spin-polarised): 48 s to 7.4 min each on 4 vCPUs (Intel Xeon).", "PBEsol+U search for the lowest filling of the orbitals (22 atoms, 4 k-points, spin-polarised, light settings): 13 min on 4 vCPUs (Intel Xeon).", "r²SCAN+rVV10 single point with independent-particle optics, 2 runs (22 atoms, 6×6×6 k-mesh, spin-polarised): 4.2 min (1 k-point for the optics, 106 empty bands) and 57 min (178 empty bands, k·p interpolation between the k-points) on 16 vCPUs (Intel Xeon).", "Together these used 26 vCPU-hours."]}}